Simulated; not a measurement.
{"material": "amorphous SiO₂/largely crystalline HfO₂ with an oxide layer of 50% Mo and 50% Yb", "family": "dipole layers between amorphous silica and largely crystalline hafnia", "design": {"dopant": "Yb", "codopant": "Mo", "share": 50}, "added_cations_1e14_per_cm2": {"Mo": 3.63, "Yb": 3.63}, "method": "Learned potentials made this structure. NEP89 quenched the two films, and PET-MAD relaxed them, and then, with every mass set to 25 u, melted the middle of the stack at 5000 K, held it at 3200 K for 4.5 ps, cooled it to 1400 K in 9 ps and then to 100 K, and relaxed it. r²SCAN in VASP at 420 eV (PAW, Γ point, dipole correction) then relaxed it for up to 12 steps, towards 0.12 eV/Å. Atoms tagged 0 stayed where the potentials put them, and those tagged 2 moved as one body. A threshold shift is the vacuum step of a blank, which is the same stack with a layer of HfO₂, less this stack's. The learned potential is poor for open 4f shells, so it melted Lu in place of Yb, and only the DFT relaxation tells the two apart. There Yb is trivalent, with its 4f electrons held in the core, so their levels are left out of the gap. Our DFT code has no PAW file of Eu, Gd or Yb with 4f in the core, so VASP calculated these cells. The undoped ones are our DFT code's.", "check_against_measurements": "This method missed its check: for six elements, differences between mean shifts were 0.32 V off, where 0.25 was allowed and predicting no change gives 0.44. That supports a large change's direction, and not its size. The other quantities are unchecked. No measured shift was compared for Mo. No measured shift was compared for Yb.", "limits": "There is no silicon channel, gate metal or fixed charge, and the layer was put at the interface by hand. The potentials have no explicit long-range electrostatics. PET-MAD's energies favour large dipoles more than r²SCAN's do, so it probably exaggerates differences between layers. The slab's free faces can set its gap. The melt's height is fixed by an assumed volume for each oxide, which the added thickness mostly repeats.", "note": "This is one small glass. Its step scatters from glass to glass by 0.6 to 1.2 V, depending on the layer, so only the mean of many is a prediction. A state's shares are of its weight inside VASP's PAW spheres, and another division would give other shares.", "zero_of_the_shifts": "The blank only adds HfO₂ to HfO₂, which should shift nothing, yet its vacuum step lies 0.26 ± 0.05 V from that of the stack with no layer, for an unknown cause. So the zero of these shifts is unsure by about that much, and those from the blank were mostly more negative than the measured ones. This layer's mean shift is negative from the blank and positive from the stack with no layer, so the calculation doesn't show which way it moves a threshold.", "threshold_shift_of_all_cells_V": {"mean": -0.118, "standard_error": 0.078, "cells": 128, "mean_from_the_stack_with_no_layer": 0.147}, "r2SCAN": {"vacuum_step_hafnia_less_silica_eV": -1.498, "slab_gap_eV": 2.397, "highest_filled_state_shares": {"Si": 0.01, "O": 0.96, "Hf": 0.0, "Yb": 0.03, "Mo": 0.0}, "lowest_empty_state_shares": {"Si": 0.0, "O": 0.25, "Hf": 0.05, "Yb": 0.02, "Mo": 0.68}, "threshold_shift_V": -0.108, "largest_force_left_eV_per_angstrom": 0.363, "dopants": {"Mo": {"effective_coordination_number": 4.1, "oxygen_bond_angstrom": 1.808, "share_of_its_oxygens_on_Si": 0.12, "share_of_its_oxygens_on_Hf": 0.41}, "Yb": {"effective_coordination_number": 5.58, "oxygen_bond_angstrom": 2.229, "share_of_its_oxygens_on_Si": 0.27, "share_of_its_oxygens_on_Hf": 0.55}}, "Si_O_Si_bridges": 45, "oxygens_on_one_Si": 6, "O_O_bonds": 0}, "structure_from_the_learned_potentials": {"cell_angstrom": [10.5, 10.5, 30.0], "elements": "Si Si O O Si O O Si O Si Si Si O O O O Si Si O O O O Si O O O O O Si O Si O O O O O Si O Si O Si O O O O O O O O O Si O Si Si Si Si O Si O O O O O Si Si O O O O O O Si O Hf O Hf O O O O O O O O O Hf O Hf Hf O O O O O O Hf Hf O Hf Hf O O O O O O Hf Hf O Hf Hf Hf O O Hf O Hf O O Hf O Hf O O Hf Hf O Hf O O O O O O Hf O O O O Hf O Hf O O Yb O O Yb Mo O O O Mo O O O Yb O O O O Yb O Mo O O O O O Mo", "tags": "01100001000110100010110101011010010101101011100000010111000111101101010122212111112121121221121211112112222111212221222222221211222111221122111111111111111111111111111111", "positions_angstrom": [[4.136, 7.156, 6.364], [5.835, 0.736, 13.895], [7.789, 2.854, 11.201], [8.192, 3.64, 8.682], [0.783, 10.255, 6.016], [3.46, 0.611, 9.048], [5.888, 6.121, 8.582], [3.721, 8.169, 11.462], [10.328, 5.417, 7.961], [1.398, 2.364, 6.509], [1.23, 7.497, 5.935], [6.417, 8.594, 12.523], [7.603, 6.112, 10.889], [1.045, 3.868, 6.085], [2.388, 1.122, 11.415], [9.166, 0.664, 8.881], [3.33, 0.616, 7.44], [4.938, 7.411, 8.979], [2.776, 7.122, 12.204], [4.761, 0.127, 6.901], [2.853, 2.922, 13.072], [7.616, 8.619, 11.392], [5.347, 4.935, 7.56], [4.89, 9.025, 12.111], [4.253, 4.158, 8.47], [5.622, 4.355, 17.156], [7.31, 9.97, 7.117], [1.3, 6.635, 9.968], [8.648, 7.351, 10.983], [4.71, 5.647, 6.245], [8.917, 3.512, 10.205], [0.608, 2.029, 7.89], [0.932, 1.259, 5.38], [0.937, 0.056, 9.644], [3.703, 7.352, 7.923], [2.786, 4.753, 10.717], [5.804, 9.42, 7.185], [4.328, 2.67, 10.699], [6.505, 5.633, 11.978], [8.168, 1.87, 6.735], [0.053, 1.308, 9.218], [9.794, 10.191, 6.612], [6.907, 1.889, 13.546], [4.588, 1.028, 12.822], [2.766, 9.124, 10.626], [0.265, 6.257, 5.492], [1.03, 7.616, 7.564], [5.348, 8.243, 6.117], [2.071, 10.156, 7.034], [5.714, 8.797, 8.689], [7.937, 3.423, 7.109], [10.244, 2.384, 10.367], [8.584, 0.428, 7.359], [2.435, 0.097, 10.179], [4.221, 4.198, 10.171], [1.927, 6.017, 11.324], [6.418, 3.913, 6.932], [10.377, 4.962, 6.398], [2.784, 7.264, 5.507], [4.49, 7.189, 10.45], [5.062, 0.914, 15.277], [9.749, 4.629, 10.953], [7.017, 4.528, 13.046], [0.256, 6.779, 8.729], [3.628, 2.017, 11.99], [6.211, 6.992, 12.88], [2.973, 2.084, 6.811], [9.451, 7.463, 9.542], [0.846, 8.879, 5.165], [1.017, 5.489, 12.539], [8.918, 4.305, 6.154], [7.738, 3.068, 12.838], [3.541, 0.379, 24.771], [10.161, 7.376, 23.308], [6.027, 2.127, 23.008], [8.732, 5.568, 20.62], [6.025, 5.626, 23.015], [4.636, 7.344, 21.176], [0.418, 3.576, 17.292], [7.484, 3.941, 20.937], [7.769, 5.286, 18.803], [0.116, 5.037, 14.754], [0.776, 9.125, 23.015], [8.499, 4.165, 16.022], [0.774, 5.628, 23.021], [0.489, 7.596, 19.163], [1.87, 1.863, 19.618], [2.248, 2.128, 24.4], [5.867, 0.456, 19.612], [8.79, 3.876, 24.776], [8.75, 2.132, 22.812], [3.199, 3.42, 16.188], [8.748, 6.88, 15.014], [3.503, 2.134, 22.816], [7.147, 9.451, 18.937], [10.161, 3.877, 23.305], [3.434, 2.328, 20.737], [1.494, 8.166, 17.382], [0.787, 3.746, 19.418], [8.481, 2.171, 20.73], [6.026, 9.126, 23.012], [9.432, 7.173, 17.623], [9.961, 3.846, 21.146], [3.502, 9.125, 22.819], [3.539, 3.876, 24.774], [8.748, 5.626, 22.819], [2.247, 5.626, 24.404], [3.342, 8.912, 20.713], [6.745, 7.411, 17.255], [8.458, 9.185, 20.701], [2.247, 9.125, 24.403], [0.452, 0.501, 19.288], [8.79, 0.379, 24.766], [8.788, 7.377, 24.778], [7.496, 9.125, 24.4], [9.896, 7.541, 21.036], [10.164, 0.377, 23.299], [6.348, 3.875, 24.826], [3.498, 5.626, 22.818], [7.498, 2.128, 24.396], [3.538, 7.376, 24.773], [4.914, 0.377, 23.301], [6.351, 0.379, 24.826], [1.098, 3.875, 24.832], [3.449, 5.558, 20.607], [7.496, 5.625, 24.403], [7.402, 7.36, 20.536], [8.089, 5.874, 16.905], [1.101, 0.378, 24.826], [1.098, 7.379, 24.835], [6.348, 7.377, 24.828], [2.709, 4.616, 18.701], [4.353, 0.365, 21.132], [2.151, 3.994, 20.995], [4.91, 3.876, 23.3], [8.75, 9.123, 22.818], [4.73, 3.908, 21.116], [1.603, 9.501, 19.98], [0.776, 2.128, 23.012], [4.911, 7.374, 23.302], [4.655, 9.128, 19.198], [5.95, 7.524, 19.146], [9.851, 0.357, 21.117], [4.888, 5.808, 19.12], [3.065, 1.733, 14.909], [9.853, 2.213, 19.234], [10.474, 5.621, 19.41], [0.548, 3.44, 12.554], [9.997, 3.024, 15.841], [0.858, 7.728, 14.658], [9.206, 3.052, 13.506], [2.233, 10.15, 15.018], [3.858, 4.734, 17.168], [9.593, 7.257, 12.324], [9.245, 1.587, 16.347], [3.604, 6.204, 16.387], [6.13, 3.816, 19.261], [7.224, 0.33, 21.122], [0.859, 2.435, 14.733], [9.864, 9.527, 15.775], [7.19, 1.935, 19.166], [8.34, 8.95, 17.188], [2.249, 7.129, 20.175], [10.229, 6.579, 14.014], [1.101, 0.301, 17.349], [5.358, 4.929, 11.07], [6.614, 9.769, 13.66], [4.664, 2.073, 19.183], [9.68, 9.32, 18.962], [1.086, 9.441, 16.159]]}, "structure_after_r2SCAN": {"cell_angstrom": [10.5, 10.5, 30.0], "elements": "Si Si O O Si O O Si O Si Si Si O O O O Si Si O O O O Si O O O O O Si O Si O O O O O Si O Si O Si O O O O O O O O O Si O Si Si Si Si O Si O O O O O Si Si O O O O O O Si O Hf O Hf O O O O O O O O O Hf O Hf Hf O O O O O O Hf Hf O Hf Hf O O O O O O Hf Hf O Hf Hf Hf O O Hf O Hf O O Hf O Hf O O Hf Hf O Hf O O O O O O Hf O O O O Hf O Hf O O Yb O O Yb Mo O O O Mo O O O Yb O O O O Yb O Mo O O O O O Mo", "tags": "01100001000110100010110101011010010101101011100000010111000111101101010122212111112121121221121211112112222111212221222222221211222111221122111111111111111111111111111111", "positions_angstrom": [[4.136, 7.156, 6.364], [5.937, 0.723, 13.756], [7.832, 2.865, 11.153], [8.192, 3.64, 8.682], [0.783, 10.255, 6.016], [3.46, 0.611, 9.048], [5.888, 6.121, 8.582], [3.75, 8.167, 11.557], [10.328, 5.417, 7.961], [1.398, 2.364, 6.509], [1.23, 7.497, 5.935], [6.473, 8.513, 12.617], [7.64, 6.07, 10.886], [1.045, 3.868, 6.085], [2.472, 1.277, 11.39], [9.166, 0.664, 8.881], [3.33, 0.616, 7.44], [4.938, 7.411, 8.979], [2.796, 7.041, 12.163], [4.761, 0.127, 6.901], [3.268, 2.884, 13.076], [7.603, 8.561, 11.411], [5.347, 4.935, 7.56], [4.908, 8.882, 12.358], [4.253, 4.158, 8.47], [5.969, 5.096, 16.249], [7.31, 9.97, 7.117], [1.33, 6.642, 9.935], [8.647, 7.349, 10.876], [4.71, 5.647, 6.245], [8.953, 3.521, 10.153], [0.608, 2.029, 7.89], [0.932, 1.259, 5.38], [0.966, 0.056, 9.704], [3.703, 7.352, 7.923], [2.779, 4.67, 10.676], [5.804, 9.42, 7.185], [4.473, 2.654, 10.598], [6.531, 5.597, 11.972], [8.168, 1.87, 6.735], [0.07, 1.274, 9.207], [9.794, 10.191, 6.612], [7.126, 1.824, 13.562], [5.004, 0.913, 12.416], [2.832, 9.232, 10.823], [0.265, 6.257, 5.492], [1.03, 7.616, 7.564], [5.348, 8.243, 6.117], [2.071, 10.156, 7.034], [5.714, 8.797, 8.689], [7.937, 3.423, 7.109], [10.26, 2.346, 10.359], [8.584, 0.428, 7.359], [2.47, 0.144, 10.23], [4.256, 4.177, 10.153], [1.962, 5.976, 11.252], [6.418, 3.913, 6.932], [10.377, 4.962, 6.398], [2.784, 7.264, 5.507], [4.531, 7.278, 10.47], [5.036, 1.008, 15.046], [9.85, 4.648, 10.783], [7.014, 4.46, 13.025], [0.256, 6.779, 8.729], [3.894, 1.965, 11.938], [6.298, 6.905, 12.945], [2.973, 2.084, 6.811], [9.411, 7.476, 9.421], [0.846, 8.879, 5.165], [1.062, 5.374, 12.451], [8.918, 4.305, 6.154], [7.81, 3.054, 12.781], [3.692, 0.807, 23.851], [10.312, 7.805, 22.387], [6.178, 2.556, 22.087], [8.866, 6.003, 19.769], [6.176, 6.055, 22.094], [4.807, 7.746, 20.258], [0.775, 3.662, 16.628], [7.664, 4.326, 20.019], [7.696, 5.918, 18.106], [0.162, 5.254, 14.701], [0.927, 9.553, 22.095], [8.639, 4.259, 15.785], [0.925, 6.056, 22.1], [0.582, 7.946, 18.298], [2.044, 2.269, 18.754], [2.399, 2.556, 23.479], [6.041, 0.851, 18.686], [8.941, 4.304, 23.856], [8.902, 2.561, 21.892], [3.549, 3.868, 15.678], [8.79, 7.108, 14.437], [3.655, 2.562, 21.895], [7.346, 9.827, 18.065], [10.312, 4.305, 22.384], [3.621, 2.733, 19.823], [1.761, 8.479, 16.691], [0.964, 4.15, 18.664], [8.631, 2.545, 19.842], [6.177, 9.554, 22.092], [9.442, 7.526, 16.903], [10.114, 4.286, 20.305], [3.653, 9.553, 21.898], [3.69, 4.305, 23.854], [8.899, 6.054, 21.899], [2.398, 6.054, 23.484], [3.493, 9.328, 19.798], [6.815, 7.844, 16.417], [8.656, 9.632, 19.794], [2.398, 9.554, 23.482], [0.642, 0.91, 18.294], [8.941, 0.808, 23.846], [8.939, 7.805, 23.857], [7.647, 9.554, 23.48], [10.063, 7.96, 20.154], [10.315, 0.806, 22.379], [6.5, 4.304, 23.905], [3.65, 6.054, 21.897], [7.649, 2.556, 23.476], [3.69, 7.804, 23.852], [5.065, 0.806, 22.381], [6.502, 0.807, 23.905], [1.25, 4.304, 23.911], [3.565, 6.003, 19.714], [7.647, 6.054, 23.482], [7.574, 7.849, 19.787], [7.969, 6.162, 16.137], [1.252, 0.806, 23.905], [1.249, 7.807, 23.915], [6.499, 7.806, 23.908], [2.81, 5.207, 17.873], [4.552, 0.799, 20.224], [2.342, 4.389, 20.154], [5.061, 4.305, 22.38], [8.901, 9.551, 21.897], [4.9, 4.343, 20.183], [1.789, 9.999, 19.114], [0.927, 2.557, 22.092], [5.062, 7.803, 22.381], [4.848, 9.528, 18.328], [6.178, 7.93, 18.345], [10.021, 0.755, 20.21], [4.968, 6.262, 18.184], [3.033, 1.914, 15.013], [10.047, 2.616, 18.474], [10.573, 5.98, 18.548], [0.77, 3.274, 12.234], [10.079, 3.124, 15.404], [1.063, 7.833, 14.231], [9.341, 3.178, 13.316], [2.525, 10.226, 14.161], [4.116, 5.37, 16.404], [9.812, 7.299, 12.006], [9.461, 1.635, 16.032], [3.717, 6.663, 15.404], [6.295, 4.211, 18.398], [7.379, 0.747, 20.204], [0.973, 2.514, 14.255], [10.177, 9.866, 14.959], [7.347, 2.344, 18.26], [8.499, 9.294, 16.26], [2.362, 7.582, 19.389], [10.418, 6.643, 13.693], [1.606, 0.666, 16.437], [5.336, 4.972, 11.072], [6.751, 9.723, 13.724], [4.824, 2.478, 18.257], [9.89, 9.735, 18.046], [1.381, 9.643, 15.346]]}, "run_times": ["melt and quench of 2 cells with the learned potential PET-MAD, 64 runs (170 atoms): 2,215 to 4,688 s each on 4 vCPUs (AMD EPYC, Intel Xeon).", "r²SCAN relaxation in VASP, 128 runs (170 atoms): 1,305 to 7,396 s each on 16 vCPUs (AMD EPYC, Intel Xeon).", "HSE06 single point in VASP, 4 runs (170 atoms): 1,923 to 3,424 s each on 16 vCPUs (AMD EPYC, Intel Xeon)."]}